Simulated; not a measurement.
{"formula": "La4TeS3", "space_group": "P6_3/mmc", "property": "relaxed structure and formation energy", "method": {"name": "r²SCAN+rVV10", "program": "dft"}, "notes": ["A learned potential took the relaxation's first steps, and DFT finished it. No distortion of lower symmetry was looked for, except any that an order of spins or orbitals brings, so the crystal may be unstable against one.", "The values with spin–orbit coupling rest on a further run, with no atom moved. All the others leave it out.", "The hull is built from a list of measured and predicted phases of these elements, in the same method. Most of those were relaxed by a learned potential and then loosely by DFT, which in a few left the potential's cell as it was.", "The states at the Fermi level are averaged over about 0.1 eV.", "A label such as La1 counts that element's sites, in the structure's order.", "The formation energy is relative to double hcp La, trigonal Te and orthorhombic S₈.", "Our list of phases has no other structure of this formula, so none was compared."], "structure": {"cell": {"a": 4.211, "c": 28.429}, "sites": [["La", "4e", 0, 0, 0.1733], ["La", "4f", "1/3", "2/3", 0.0605], ["Te", "2c", "1/3", "2/3", 0.25], ["S", "2a", 0, 0, 0], ["S", "4f", "1/3", "2/3", 0.6169]], "relaxed_in": "r²SCAN+rVV10", "before_relaxation": {"source": "a calculated one from the Alexandria database", "space_group": "P6_3/mmc", "cell": {"a": 4.226, "c": 28.441}, "sites": [["La", "4e", 0, 0, 0.173], ["La", "4f", "1/3", "2/3", 0.0599], ["Te", "2c", "1/3", "2/3", 0.25], ["S", "2a", 0, 0, 0], ["S", "4f", "1/3", "2/3", 0.6167]]}}, "values": {"formation_energy_eV_per_atom": -2.298, "energy_above_hull_meV_per_atom": 12, "cohesive_energy_eV_per_atom": 5.88, "band_gap_eV": 0.0, "states_at_fermi_level_per_eV_per_atom": 0.35, "unenhanced_sommerfeld_coefficient_mJ_per_K2_per_mol_of_atoms": 0.83, "density_g_per_cm3": 5.93, "volume_Å3_per_atom": 27.29, "magnetic_order": "none", "formation_energy_with_spin_orbit_eV_per_atom": -2.296, "band_gap_with_spin_orbit_eV": 0.0, "states_at_fermi_level_with_spin_orbit_per_eV_per_atom": 0.35, "dimensions_of_bonding": 3, "is_polar": false, "nearest_neighbours_Å": {"La–S": 2.91, "La–Te": 3.27}, "neighbours": {"La1": "3 S at 2.91 Å, 3 Te at 3.27 Å and 3 La at 4.03 Å [LaS₃Te₃ octahedron, angles 80 to 93°]", "La2": "6 S (3 at 2.91 and 3 at 2.98 Å) and 3 La at 4.03 Å [LaS₆ octahedron]", "Te": "6 La at 3.27 Å", "S1": "6 La at 2.98 Å", "S2": "6 La at 2.91 Å"}, "lowest_mixture_of_other_formulas": [{"formula": "LaS", "space_group": "Fm-3m", "share_of_atoms": 0.75, "formation_energy_eV_per_atom": -2.466, "structure_is_from": "the Materials Project"}, {"formula": "LaTe", "space_group": "Fm-3m", "share_of_atoms": 0.25, "formation_energy_eV_per_atom": -1.842, "structure_is_from": "the Materials Project"}], "energy_above_that_mixture_meV_per_atom": 12}, "notes_on_the_results": {"notes": ["Through its 3 Te and 3 S, La1 shares a face with 1 La, edges with 9 La, and corners with 9 La (La–S/Te–La 136 to 180°). Through its 6 S, La2 shares edges with 12 La, and corners with 6 La (La–S–La 180°).", "The relaxed crystal is itself among the listed phases, one from Alexandria.", "No lower state came from starting with parallel spins."], "on_the_method": {"known_error": "On compounds with a large volume per atom in our tests, it missed measured formation enthalpies by 0.06 eV per atom and volumes by 1.7% on average. Its competing phases and elements may have used any of our builds. Put on one zero, their energies agreed within 0.13 meV per atom in nine of ten, but about one magnetic run in fifty ended in another state."}}, "run_times": {"relaxation_and_ground_state": ["The learned potential PET-MAD, first guess at the structure, which DFT may not use (16 atoms): 13 s on 4 vCPUs (AMD EPYC).", "r²SCAN+rVV10 single point, 2 runs (16 atoms): 16 s (36 k-points, spin-polarised) and 19 s (162 k-points, light settings) on 4 vCPUs (AMD EPYC).", "r²SCAN+rVV10 single point, 3 runs (16 atoms): from 14 s (162 k-points, spin-polarised, light settings) to 15 s (288 k-points) on 16 vCPUs (AMD EPYC), summing to 44 s.", "r²SCAN+rVV10 relaxation (16 atoms, 162 k-points, 5 steps): 17 s on 16 vCPUs (AMD EPYC).", "r²SCAN+rVV10 single point with band energies (16 atoms, 200 k-points, bands at 78 k-points): 20 s on 16 vCPUs (AMD EPYC).", "r²SCAN+rVV10 single point with density of states (16 atoms, 49 k-points, 392-point k-mesh for the density of states): 12 s on 16 vCPUs (AMD EPYC).", "r²SCAN+rVV10+SOC single point with density of states (16 atoms, 49 k-points, 392-point k-mesh for the density of states): 43 s on 16 vCPUs (AMD EPYC).", "Together these used 39 vCPU-minutes."]}}